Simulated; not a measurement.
{"formula": "LiH2F3", "space_group": "Pnma", "property": "refractive index and optical absorption", "method": {"name": "r²SCAN+rVV10 by independent particles, moved to HSE06's gap, without excitons, local fields, phonons or spin–orbit coupling", "program": "dft", "known_error": "In our tests on 54 crystals with direct gaps over 1.2 eV, it missed the refractive index measured below the gap by 3% on average, while Abbe numbers were about a quarter too high, and absorption near the edge was often only half the measured."}, "notes": ["Local fields would lower the index and the absorption most for light polarised perpendicular to its layers. In our tests on four layered semiconductors, that index less the one within the layers was 0.2 to 0.6 too high, so a large birefringence may be half the real one, and a small one many times too small or of the wrong sign.", "The onsets rest on HSE06's gap, which is too narrow in such halides, and leave out excitons, which lower a real edge and so take back part of that error. In our tests on five, that gap lay from 1.5 eV under the measured edge of absorption to 0.3 above it.", "The remaining notes are on the crystal's structure and ground state.", "The gap of a halide in r²SCAN+rVV10 is typically 25 to 35% too narrow, by our tests."], "values": {"refractive_index_at_long_wavelengths": 1.35, "electronic_permittivity": 1.83, "refractive_index_at_589_nm": 1.36, "refractive_index_at_589_nm_by_polarisation": {"along a": 1.38, "along b": 1.32, "along c": 1.37}, "birefringence_at_long_wavelengths": 0.063, "birefringence_at_589_nm": 0.064, "abbe_number": 140, "onset_of_direct_absorption_at_1_per_μm_eV": 10.91, "onset_above_band_gap_eV": 0.27, "onset_of_direct_absorption_at_10_per_μm_eV": 11.25, "direct_absorption_at_589_nm_per_μm": 0, "efficiency_of_an_ideal_solar_cell_0.5_μm_thick_by_direct_absorption_percent": 0.0}, "structure": {"cell": {"a": 7.19, "b": 2.957, "c": 8.978}, "sites": [["Li", "4c", 0.1288, 0.25, 0.2304], ["H", "4c", 0.0925, 0.25, 0.6137], ["H", "4c", 0.3325, 0.25, 0.459], ["F", "4c", 0.2807, 0.25, 0.6019], ["F", "4c", 0.3704, 0.25, 0.3509], ["F", "4c", 0.4549, 0.25, 0.8685]], "relaxed_in": "r²SCAN+rVV10", "starting_structure": "a guess, made by putting other elements into another crystal's structure, and relaxing or resizing it with learned potentials"}, "ground_state": {"method": "r²SCAN+rVV10", "program": "dft", "energy_above_hull_meV_per_atom": 0, "magnetic_order": "none"}, "notes_on_the_results": {"notes": ["Every transition is moved up by 1.63 eV, which makes the least direct gap 10.64 eV, as in HSE06. That is also its band gap.", "The transition across r²SCAN+rVV10's least direct gap, at Γ, is forbidden or nearly so: its Kane energy 2|p|²/m is under 0.01 eV. The first transition at that point whose mean Kane energy is 1 eV or more lies 0.30 eV higher.", "Some polarisation reaches 1 per μm at 10.79 eV, and at 10.93 eV all of them do, a spread of 0.14 eV. By axis, it is first reached at 10.92 eV along a, 10.79 eV along b and 10.93 eV along c.", "Up to 18 eV, the mean ε₂, smoothed by 0.1 eV, has peaks of 1.3 at 15.5 eV and 1.2 at 17.2 eV."]}, "run_times": {"this_property": ["HSE06 single point with band energies (24 atoms, 32 k-points, bands at 1 k-point): 11 s on 16 vCPUs (AMD EPYC).", "r²SCAN+rVV10 single point with independent-particle optics (24 atoms, 84 k-points, 42-point k-mesh for the optics, 116 bands, k·p interpolation between the k-points): 33 s on 4 vCPUs (AMD EPYC).", "r²SCAN+rVV10 single point with independent-particle optics (24 atoms, 84 k-points, 1 k-point for the optics, 47 empty bands): 24 s on 4 vCPUs (Intel Xeon).", "Together these used 6.7 vCPU-minutes."]}}